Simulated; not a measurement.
{"formula": "Pr2BiO2", "space_group": "I4/mmm", "property": "orbital make-up of the electronic states", "method": {"name": "r²SCAN, with Löwdin's projections of the states", "program": "our DFT code", "known_error": "In our tests on 61 crystals, our DFT code and VASP agreed within 0.05 eV on a centre and 1 point on a share nine times in ten, but another choice of orbitals often changes a share by 10 to 60% of itself, and typically moves a centre by 0.1 eV, or by 0.3 for an early metal's d and 0.7 for a metal's p."}, "notes": ["Our DFT code projects the states on free atoms' orbitals, made orthogonal by Löwdin's method, and our own script averages over energy, so counts and shares are approximate.", "A shell's centre is the mean energy of the middle 80% of its filled states, over all its element's atoms, and its marks are the means around their 10% and 90% points. Its count includes its share of the bonds, so a formally empty shell has one too.", "What a shell has below the lowest energy that is counted, as in the 2s bands of N, O and F, is left out, so its count can be short.", "Energies are from the Fermi level, and states are counted down to −12 eV, or −17 for Bi 6s. A shell may have gaps between its marks, so its centre is a mean and needn't be a level. Weight in a distant band can pull a mark far out, and the centre too.", "Densities of states are of both spins, and are converged to about 5%, except beside narrow peaks and in dips. Those at the Fermi level are averaged over about 0.1 eV, so beside a steep edge they take in its tail.", "The rest of the states lies in shells that aren't named, such as most elements' outer s, or in no orbital, as between the atoms. Most metals' empty p shells aren't projected on, so their neighbours' counts and shares take in part of that weight.", "The d shell of Pr is wide enough to take in part of the neighbours' states, so its weight in the filled states and at the Fermi level can be too high.", "These states are calculated without spin–orbit coupling, which would split Bi 6p.", "The remaining notes are on the crystal's structure and ground state.", "Pr is calculated as trivalent, with its 4f electrons held in the core, so their moment and levels are left out. Its PAW file is pslibrary's, regenerated with an added f projector that was set by agreement with VASP.", "The ground state's values with spin–orbit coupling are our DFT code's without it, plus the changes that VASP finds in r²SCAN, since our DFT code can't add it with our PAW files that hold 4f electrons in the core."], "values": {"filled_shells": {"Pr 5d": {"electrons_per_atom": 1.4, "centre_eV": -4.0, "lower_mark_eV": -5.8, "upper_mark_eV": -1.3}, "Bi 6s": {"electrons_per_atom": 1.8, "centre_eV": -10.36, "lower_mark_eV": -10.8, "upper_mark_eV": -9.3}, "Bi 6p": {"electrons_per_atom": 3.8, "centre_eV": -1.66, "lower_mark_eV": -2.9, "upper_mark_eV": -0.7}, "O 2p": {"electrons_per_atom": 4.8, "centre_eV": -4.21, "lower_mark_eV": -5.0, "upper_mark_eV": -3.1}}, "states_at_the_fermi_level_per_eV_per_atom": 0.14, "mean_states_per_eV_per_atom_in_ranges_from_the_fermi_level": {"−1.5 to 0 eV": 0.38, "−0.3 to 0 eV": 0.14, "0 to 0.3 eV": 0.15, "0 to 1.5 eV": 0.13}, "shares_at_the_fermi_level_percent": {"Bi 6p": 72, "Pr 5d": 17, "O 2p": 4, "Bi 6s": 2, "the rest": 5}, "states_at_the_fermi_level_per_eV_per_atom_of_its_element": {"Pr 5d": 0.06, "Bi 6s": 0.012, "Bi 6p": 0.51, "O 2p": 0.014}}, "structure": {"cell": {"a": 4.046, "c": 14.095}, "sites": [["Pr", "4e", 0, 0, 0.3353], ["Bi", "2a", 0, 0, 0], ["O", "4d", 0, 0.5, 0.25]], "relaxed_in": "r²SCAN", "starting_structure": "a calculated one from the Materials Project"}, "ground_state": {"method": "r²SCAN", "program": "our DFT code", "energy_above_hull_meV_per_atom": 0, "magnetic_order_without_4f_moments": "none"}, "notes_on_the_results": {"notes": ["Within 1.5 eV of the Fermi level the density of states, per eV and atom and averaged over about 0.1 eV, is highest (1.05) at −1.35 eV. It stays above half of that from −1.53 to −1.12 eV. Unaveraged, it is under 0.002, as in a gap or a very light band, from about +1.19 to +1.64 eV."]}, "run_times": {"this_property": ["Our DFT code, r²SCAN single point with density of states (5 atoms, 9×9×9 k-mesh, 17×17×17 k-mesh for the density of states): 7 s on 16 vCPUs (AMD EPYC)."]}}